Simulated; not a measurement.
{"formula": "RhPd2In4", "space_group": "I4/mmm", "property": "optical response and colour of a metal", "method": {"name": "r²SCAN", "program": "dft", "known_error": "In our tests on 21 metals, its reflectance near 633 nm missed the measured one by 4 percentage points in the median, but by 19 to 28 in copper, TiN and AuAl₂, and in an earlier test by 38 in VN."}, "notes": ["The spectrum is that of independent particles, without local fields or spin–orbit coupling. The free electrons' damping isn't calculated, but taken as 0.1 eV. The transitions between bands are smeared by 0.1 eV, and their lifetimes, which would smooth peaks and dips, are left out.", "A reflectance is a flat surface's at normal incidence, and the colour is that of its mirror reflection in daylight. They and ε are means over polarisations. The film is free-standing and has that mean ε, and the sunlight is AM1.5G. The sphere is far smaller than the wavelength, and a value for a range is a mean over photon energy. The dip is the lowest clear local minimum from 390 to 750 nm, and its place is only rough.", "The lowest plasmon is taken as the first energy at which ε₁ rises through zero with an ε₂ under 2, or under 5 if that zero is sharp. The strongest peak of energy loss can lie far higher. Over 8 eV ε₁ often grazes zero, so the plasmon can be many eV wide, and another zero could have counted. Its energy hasn't been tested against measurement."], "structure": {"cell": {"a": 6.383, "c": 6.554}, "sites": [["Rh", "2a", 0, 0, 0], ["Pd", "4c", 0, 0.5, 0], ["In", "8f", 0.25, 0.25, 0.25]], "relaxed_in": "r²SCAN", "starting_structure": "a calculated one from the Alexandria database"}, "values": {"unscreened_plasma_energy_of_free_electrons_eV": 6.23, "least_unscreened_plasma_energy_over_polarisations_eV": 6.02, "polarisation_of_plasmon_and_onset": "none, as they are those of the mean ε", "lowest_plasmon_eV": 11.64, "interband_onset_eV": null, "reflectance_percent": {"450 nm": 47, "550 nm": 44, "633 nm": 42, "650 nm": 43}, "permittivity_at_633_nm": {"ε1": 0.0, "ε2": 8.7}, "dip_in_reflectance": {"wavelength_nm": 630, "reflectance_percent": 42}, "interband_ε2": {"0.5 eV": 47, "0.75 eV": 21, "1 eV": 11, "1.25 eV": 9.3, "1.5 eV": 8.9, "2 eV": 8.9, "3 eV": 11, "5 eV": 7.3}, "colour_CIELAB": {"L*": 72, "a*": 0, "b*": -3, "C*": 3}, "sunlight_absorbed_by_an_opaque_piece_percent": 37, "daylight_through_a_10_nm_film_percent": 38, "width_of_hyperbolic_range_eV": 0.0, "absorption_of_a_small_sphere_in_water_um2_per_um3": {"400 to 700 nm": 22, "700 to 1350 nm": 8.1}, "mean_interband_ε2_from_800_to_2500_nm": 16}, "ground_state": {"method": "r²SCAN", "program": "dft", "energy_above_hull_meV_per_atom": 69, "magnetic_order": "none"}, "notes_on_the_results": {"notes": ["The free electrons' plasma energy is 6.23 eV (6.0 across c and 6.6 along c). The mean ε₁ first rises through zero at 1.96 eV, but with an ε₂ of 8.7 that is too damped to count as a plasmon. The lowest zero that is sharp, or has little loss, is the plasmon at 11.64 eV.", "Up to 8 eV, the mean ε₂ of the transitions between bands has local peaks of 12 at 2.6 eV and 9.7 at 4.4 eV. It is already over 1 at 0.3 eV, the lowest energy that is looked at, so no onset is given. A clear window, in which it stays under 1 just above the plasmon, is looked for only where the plasmon lies under 5 eV.", "At 633 nm, by axis, ε is 2.1 + 9.2i across c and −4.3 + 7.8i along c. Depending on the polarisation, it reflects 37% across c and 53% along c, a contrast of 16 points.", "Between 0.5 and 5 eV, a small sphere of it in water absorbs with its most prominent peak at 3.52 eV, where its cross-section for each volume is 48 μm² per μm³ and ε is −1.3 + 6.7i for the polarisation that absorbs most. By 5 eV that cross-section has risen further, to 61. The sphere's plasmon needs ε₁ near −3.5 and a small ε₂.", "From 1.86 eV to 2.67 eV, ε₁ is negative for one polarisation and positive for another, and that is the widest of several such stretches. But to count as hyperbolic it has to be larger in size than ε₂ in both, and no such range is 0.05 eV wide. Within that stretch it comes nearest at 1.96 eV, where ε is 2.2 + 9.2i across c and −4.2 + 7.9i along c."]}, "run_times": {"this_property": ["r²SCAN single point with independent-particle optics (7 atoms, 8×8×8 k-mesh, 109 bands, k·p interpolation between the k-points): 80 s on 4 vCPUs (AMD EPYC)."]}}